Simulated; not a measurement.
{"series": "S in place of Ru at the interfaces of RuAl (CsCl type)", "what_changes": "the other material or the faces that meet", "about": "These values are gathered from the members' own records, and the series may have further members that aren't given here. A pair of members is compared in the methods that have both. The methods disagree on it if two put it in opposite orders, each by more than any stated margin, and it's otherwise too close to tell if one is within that margin. Signs are counted likewise. A percentage is null where the mean size is within the margin. Agreement between methods doesn't show that they're right.", "quantities": [{"quantity": "segregation energy, in eV: the guest's lowest form at the interface less its lowest in the bulk, so negative where it's bound", "methods_and_checks": [{"for": ["coincidence interface of RuAl(110) with N-terminated TiN(111)", "coincidence interface of RuAl(110) with Si-terminated 3C-SiC(111)", "coincidence interface of RuAl(110) with Ti-terminated TiN(111)", "coincidence interface of RuAl(110) with Ti(0001)", "coincidence interface of RuAl(110) with Ta-terminated WC-type TaN(0001)", "metastable form of the coincidence interface of RuAl(110) with O-terminated α-quartz SiO2(0001)", "coincidence interface of RuAl(110) with O-terminated α-quartz SiO2(0001)"], "about": "r²SCAN relaxations, from a learned potential's search, with the other methods as single points on those structures, scaled to their own lattices. They're at 0 K, with one guest in a small periodic cell. A guest is kept to its named sort of site, in the bulk too, though it may prefer another. In our tests on 6 cases at interfaces, twice the area moved the lowest segregation energy by 0.04 eV on average (8% of the mean size, and at most 0.11 eV), and the change in the work of separation by 0.07 eV on average (8% of the mean size, and at most 0.18 eV). Harder searches on other potentials found a form over 0.05 eV lower, in the bulk or at the interface, in none of 20 random cases, and on the faces in 4 of 20. None of those tests had a compound wire or SiO2. Too few measurements could be compared to pass or fail our segregation energies at interfaces. Against the only one, a loosely measured enthalpy at Al's interface with Al₂O₃, r²SCAN bound the guest too weakly, by 57% of the measured size."}, {"for": ["coincidence interface of RuAl(110) with hcp Co(0001)"], "about": "A guest is kept to its named sort of site, in the bulk too, though it may prefer another. In our tests on 6 cases at interfaces, twice the area moved the lowest segregation energy by 0.04 eV on average (8% of the mean size, and at most 0.11 eV), and the change in the work of separation by 0.07 eV on average (8% of the mean size, and at most 0.18 eV). Harder searches on other potentials found a form over 0.05 eV lower, in the bulk or at the interface, in none of 20 random cases, and on the faces in 4 of 20. None of those tests had a compound wire or SiO2. Too few measurements could be compared to pass or fail our segregation energies at interfaces. Against the only one, a loosely measured enthalpy at Al's interface with Al₂O₃, r²SCAN bound the guest too weakly, by 57% of the measured size."}], "members": [{"member": "coincidence interface of RuAl(110) with N-terminated TiN(111)", "r²SCAN": -1.61, "PBEsol": -1.43, "RPBE": -1.48}, {"member": "coincidence interface of RuAl(110) with Si-terminated 3C-SiC(111)", "note": "In r²SCAN, at the interface, the cell without the guest is magnetic, which may be an artefact.", "r²SCAN": -1.41, "PBEsol": -1.21, "RPBE": -1.33}, {"member": "coincidence interface of RuAl(110) with hcp Co(0001)"}, {"member": "coincidence interface of RuAl(110) with Ti-terminated TiN(111)", "r²SCAN": -1.36, "PBEsol": -1.46, "RPBE": -1.36}, {"member": "coincidence interface of RuAl(110) with Ti(0001)", "r²SCAN": -1.2, "PBEsol": -1.27, "RPBE": -1.13}, {"member": "coincidence interface of RuAl(110) with Ta-terminated WC-type TaN(0001)", "r²SCAN": -1.39, "PBEsol": -1.46, "RPBE": -1.36}, {"member": "metastable form of the coincidence interface of RuAl(110) with O-terminated α-quartz SiO2(0001)", "note": "The clean interface is only metastable. A form at the interface that relaxed about 0.2 eV lower isn't counted, since in it the guest and another defect lie apart. In r²SCAN and RPBE, at the interface, the cell without the guest is magnetic, which may be an artefact. The clean interface already has Ru on sites of the crystal's Al (0.5 to 2.6 Å from the plane). Sites here are named by their atoms in the clean cell. So a guest or vacancy in such an atom's place is really on the other sublattice, and its binding includes that antisite's removal, while the other element in its place restores the crystal's order.", "r²SCAN": -4.26, "PBEsol": -4.08, "RPBE": -3.99}, {"member": "coincidence interface of RuAl(110) with O-terminated α-quartz SiO2(0001)", "note": "In r²SCAN, at the interface, the final single point has forces of up to 0.25 eV/Å, so the form may lie somewhat lower. In r²SCAN and RPBE, at the interface, the cell without the guest is magnetic, which may be an artefact. The clean interface already has Ru on sites of the crystal's Al (2.4 to 2.6 Å from the plane). Sites here are named by their atoms in the clean cell. So a guest or vacancy in such an atom's place is really on the other sublattice, and its binding includes that antisite's removal, while the other element in its place restores the crystal's order.", "r²SCAN": -3.77, "PBEsol": -3.62, "RPBE": -3.54}]}, {"quantity": "change in the ideal work of separation, in eV for each guest, when the interface is parted into two free faces, with the guest on the face of the wire", "methods_and_checks": [{"for": ["coincidence interface of RuAl(110) with N-terminated TiN(111)", "coincidence interface of RuAl(110) with Si-terminated 3C-SiC(111)", "coincidence interface of RuAl(110) with Ti-terminated TiN(111)", "coincidence interface of RuAl(110) with Ti(0001)", "coincidence interface of RuAl(110) with Ta-terminated WC-type TaN(0001)", "metastable form of the coincidence interface of RuAl(110) with O-terminated α-quartz SiO2(0001)", "coincidence interface of RuAl(110) with O-terminated α-quartz SiO2(0001)"], "about": "r²SCAN relaxations, from a learned potential's search, with the other methods as single points on those structures, scaled to their own lattices. They're at 0 K, with one guest in a small periodic cell. A guest is kept to its named sort of site, in the bulk too, though it may prefer another. In our tests on 6 cases at interfaces, twice the area moved the lowest segregation energy by 0.04 eV on average (8% of the mean size, and at most 0.11 eV), and the change in the work of separation by 0.07 eV on average (8% of the mean size, and at most 0.18 eV). Harder searches on other potentials found a form over 0.05 eV lower, in the bulk or at the interface, in none of 20 random cases, and on the faces in 4 of 20. None of those tests had a compound wire or SiO2. This sort missed its lab check, of the sign of a guest's effect on adhesion. With the guest in the lowest form that counted on either face, r²SCAN (in some cases r²SCAN+rVV10) had the right sign in 12 of 13 cases where it lowers a measured adhesion, and in 6 of 11 where it raises one (3 of 11 before we found values on oxides' faces unsound, and stopped counting them). With the guest kept on the wire's face those were 9 of 13 and 9 of 11. Most of the measurements are loose, and a bare face can be far more reactive than a real one."}, {"for": ["coincidence interface of RuAl(110) with hcp Co(0001)"], "about": "A guest is kept to its named sort of site, in the bulk too, though it may prefer another. In our tests on 6 cases at interfaces, twice the area moved the lowest segregation energy by 0.04 eV on average (8% of the mean size, and at most 0.11 eV), and the change in the work of separation by 0.07 eV on average (8% of the mean size, and at most 0.18 eV). Harder searches on other potentials found a form over 0.05 eV lower, in the bulk or at the interface, in none of 20 random cases, and on the faces in 4 of 20. None of those tests had a compound wire or SiO2. This sort missed its lab check, of the sign of a guest's effect on adhesion. With the guest in the lowest form that counted on either face, r²SCAN (in some cases r²SCAN+rVV10) had the right sign in 12 of 13 cases where it lowers a measured adhesion, and in 6 of 11 where it raises one (3 of 11 before we found values on oxides' faces unsound, and stopped counting them). With the guest kept on the wire's face those were 9 of 13 and 9 of 11. Most of the measurements are loose, and a bare face can be far more reactive than a real one."}], "members": [{"member": "coincidence interface of RuAl(110) with N-terminated TiN(111)", "note": "In r²SCAN, on the faces, the cell without the guest is magnetic, which may be an artefact.", "r²SCAN": -1.22, "PBEsol": -1.25, "RPBE": -1.25}, {"member": "coincidence interface of RuAl(110) with Si-terminated 3C-SiC(111)", "note": "In r²SCAN, at the interface, the cell without the guest is magnetic, which may be an artefact. In r²SCAN, PBEsol and RPBE, on the faces, the cell without the guest is magnetic, and the guest can change its moments. ", "r²SCAN": -1.41, "PBEsol": -1.45, "RPBE": -1.39}, {"member": "coincidence interface of RuAl(110) with hcp Co(0001)"}, {"member": "coincidence interface of RuAl(110) with Ti-terminated TiN(111)", "note": "In r²SCAN, PBEsol and RPBE, on the faces, the cell without the guest is magnetic, and the guest can change its moments. The clean RuAl parts more easily within itself, so this isn't where the joint would break, and its own atoms may also gain by staying on the other face.", "r²SCAN": -1.48, "PBEsol": -1.2, "RPBE": -1.37}, {"member": "coincidence interface of RuAl(110) with Ti(0001)", "note": "In r²SCAN, PBEsol and RPBE, on the faces, the cell without the guest is magnetic, and the guest can change its moments. The clean RuAl parts more easily within itself, so this isn't where the joint would break, and its own atoms may also gain by staying on the other face.", "r²SCAN": -1.64, "PBEsol": -1.37, "RPBE": -1.58}, {"member": "coincidence interface of RuAl(110) with Ta-terminated WC-type TaN(0001)", "note": "In r²SCAN, on the faces, the cell without the guest is magnetic, which may be an artefact. The clean RuAl parts more easily within itself, so this isn't where the joint would break, and its own atoms may also gain by staying on the other face.", "r²SCAN": -1.43, "PBEsol": -1.19, "RPBE": -1.36}, {"member": "metastable form of the coincidence interface of RuAl(110) with O-terminated α-quartz SiO2(0001)", "note": "The clean interface is only metastable. A form at the interface that relaxed about 0.2 eV lower isn't counted, since in it the guest and another defect lie apart. In r²SCAN and RPBE, at the interface, the cell without the guest is magnetic, which may be an artefact. In r²SCAN, PBEsol and RPBE, on the faces, the cell without the guest is magnetic, and the guest can change its moments. The clean RuAl parts more easily within itself, so this isn't where the joint would break, and its own atoms may also gain by staying on the other face. So its faces are metastable, and the value of a guest that disturbs them is unsure by up to about 2.1 eV. The bare oxygen-rich face is far more reactive than a real one, and the lowest way of pairing its oxygens wasn't searched for. The clean interface already has Ru on sites of the crystal's Al (0.5 to 2.6 Å from the plane). Sites here are named by their atoms in the clean cell. So a guest or vacancy in such an atom's place is really on the other sublattice, and its binding includes that antisite's removal, while the other element in its place restores the crystal's order.", "r²SCAN": 0.02, "PBEsol": -0.17, "RPBE": 0.03}, {"member": "coincidence interface of RuAl(110) with O-terminated α-quartz SiO2(0001)", "note": "In r²SCAN, at the interface, the final single point has forces of up to 0.25 eV/Å, so the form may lie somewhat lower. In r²SCAN and RPBE, at the interface, the cell without the guest is magnetic, which may be an artefact. In r²SCAN and RPBE, on the faces, the cell without the guest is magnetic, which may be an artefact. The clean RuAl parts more easily within itself, so this isn't where the joint would break, and its own atoms may also gain by staying on the other face. So its faces are metastable, and the value of a guest that disturbs them is unsure by up to about 1.3 eV. The bare oxygen-rich face is far more reactive than a real one, and the lowest way of pairing its oxygens wasn't searched for. The clean interface already has Ru on sites of the crystal's Al (2.4 to 2.6 Å from the plane). Sites here are named by their atoms in the clean cell. So a guest or vacancy in such an atom's place is really on the other sublattice, and its binding includes that antisite's removal, while the other element in its place restores the crystal's order.", "r²SCAN": 0.29, "PBEsol": 0.59, "RPBE": 0.23}]}, {"quantity": "change in the ideal work of separation, in eV for each guest, when the interface is parted into two free faces, with the guest on the face of the other material", "methods_and_checks": [{"for": ["coincidence interface of RuAl(110) with Si-terminated 3C-SiC(111)", "coincidence interface of RuAl(110) with Ti-terminated TiN(111)", "coincidence interface of RuAl(110) with Ti(0001)", "coincidence interface of RuAl(110) with Ta-terminated WC-type TaN(0001)"], "about": "r²SCAN relaxations, from a learned potential's search, with the other methods as single points on those structures, scaled to their own lattices. They're at 0 K, with one guest in a small periodic cell. A guest is kept to its named sort of site, in the bulk too, though it may prefer another. In our tests on 6 cases at interfaces, twice the area moved the lowest segregation energy by 0.04 eV on average (8% of the mean size, and at most 0.11 eV), and the change in the work of separation by 0.07 eV on average (8% of the mean size, and at most 0.18 eV). Harder searches on other potentials found a form over 0.05 eV lower, in the bulk or at the interface, in none of 20 random cases, and on the faces in 4 of 20. None of those tests had a compound wire or SiO2. This sort missed its lab check, of the sign of a guest's effect on adhesion. With the guest in the lowest form that counted on either face, r²SCAN (in some cases r²SCAN+rVV10) had the right sign in 12 of 13 cases where it lowers a measured adhesion, and in 6 of 11 where it raises one (3 of 11 before we found values on oxides' faces unsound, and stopped counting them). With the guest kept on the wire's face those were 9 of 13 and 9 of 11. Most of the measurements are loose, and a bare face can be far more reactive than a real one."}, {"for": ["coincidence interface of RuAl(110) with hcp Co(0001)"], "about": "A guest is kept to its named sort of site, in the bulk too, though it may prefer another. In our tests on 6 cases at interfaces, twice the area moved the lowest segregation energy by 0.04 eV on average (8% of the mean size, and at most 0.11 eV), and the change in the work of separation by 0.07 eV on average (8% of the mean size, and at most 0.18 eV). Harder searches on other potentials found a form over 0.05 eV lower, in the bulk or at the interface, in none of 20 random cases, and on the faces in 4 of 20. None of those tests had a compound wire or SiO2. This sort missed its lab check, of the sign of a guest's effect on adhesion. With the guest in the lowest form that counted on either face, r²SCAN (in some cases r²SCAN+rVV10) had the right sign in 12 of 13 cases where it lowers a measured adhesion, and in 6 of 11 where it raises one (3 of 11 before we found values on oxides' faces unsound, and stopped counting them). With the guest kept on the wire's face those were 9 of 13 and 9 of 11. Most of the measurements are loose, and a bare face can be far more reactive than a real one."}], "members": [{"member": "coincidence interface of RuAl(110) with Si-terminated 3C-SiC(111)", "note": "In r²SCAN, at the interface, the cell without the guest is magnetic, which may be an artefact. In r²SCAN, PBEsol and RPBE, on the faces, the cell without the guest is magnetic, and the guest can change its moments. ", "r²SCAN": -2.32, "PBEsol": -2.51, "RPBE": -2.35}, {"member": "coincidence interface of RuAl(110) with hcp Co(0001)"}, {"member": "coincidence interface of RuAl(110) with Ti-terminated TiN(111)", "note": "In r²SCAN, PBEsol and RPBE, on the faces, the cell without the guest is magnetic, and the guest can change its moments. The clean RuAl parts more easily within itself, so this isn't where the joint would break, and its own atoms may also gain by staying on the other face.", "r²SCAN": -3.4, "PBEsol": -2.96, "RPBE": -3.17}, {"member": "coincidence interface of RuAl(110) with Ti(0001)", "note": "In r²SCAN, PBEsol and RPBE, on the faces, the cell without the guest is magnetic, and the guest can change its moments. The clean RuAl parts more easily within itself, so this isn't where the joint would break, and its own atoms may also gain by staying on the other face.", "r²SCAN": -3.39, "PBEsol": -3.05, "RPBE": -3.22}, {"member": "coincidence interface of RuAl(110) with Ta-terminated WC-type TaN(0001)", "note": "In r²SCAN, on the faces, the cell without the guest is magnetic, which may be an artefact. The clean RuAl parts more easily within itself, so this isn't where the joint would break, and its own atoms may also gain by staying on the other face.", "r²SCAN": -3.65, "PBEsol": -3.28, "RPBE": -3.44}]}]}